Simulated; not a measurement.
{"material": "GaN with In on 8.33% of the cation sites, as a (0001) film at +3% biaxial strain", "series": ["GaN with 4 X on cation sites, in a cell of 48 formula units, as a film at +3% strain: the element X changes", "GaN with 4 In on cation sites, in a cell of 48 formula units, as a film: the strain changes", "GaN with n In on cation sites, in a cell of 48 formula units, as a film at +3% strain: the number n changes"], "method": "Plane-wave PAW DFT in our DFT code, with static nuclei, in a neutral periodic cell of 48 formula units, Ga44In4N48. Structures were searched with the learned potential PET-MAD, which also proposed the steps, and relaxed on r²SCAN+rVV10's forces at the k-point (¼, ¼, ¼). Values in r²SCAN, PBEsol and LDA are each relaxed again in that functional, on its own lattice, and HSE06's are single points on the r²SCAN+rVV10 structures. Energies, gaps and charges are taken on four k-points that include Γ, after a search for lower electronic states, which also tries spin in the main method, and in the others if the gap is narrow. A gap is between the last filled and the first empty level there, a defect's included. The smooth cutoff is centred at 570 eV, or 510 eV in HSE06. The film is a bulk cell with no surfaces, whose plane is held at this strain from the same composition's stress-free wurtzite phase (positive is tensile). Its height is free. The cations are in one fixed quasi-random arrangement. Coordinations are Hoppe's effective ones, with their weighted bond lengths. The layered structure is the wurtzite's own cell, relaxed with each column's mean buckling held at zero, so it needn't be a minimum. Two cells' levels are lined up by the mean electrostatic potential at their N atoms. There is no vibrational, surface or interface energy.", "known_errors": ["The checks against measurements give mean differences, for r²SCAN+rVV10 unless another method is named. Our marks were set beforehand. A value's is in brackets, and changes between compositions or stresses have to be within 50% of their size, with 80% going the right way.", "The lattice constant a, against AlScN and GaScN films: 0.8% off on 13 values (mark 1%); the changes are 31% off; 9 of 9 go the right way. This met our marks.", "The ratio c/a, against AlScN, AlBN, GaScN and ZnMgO films: 0.9% off on 20 values (mark 1.5%); the changes are 33% off; 12 of 12 go the right way. This met our marks.", "The HSE06 gap, against AlScN, AlBN, AlYN and ZnMgO films: 12% off on 13 values (mark 10%); the changes are 39% off; 7 of 8 go the right way. This missed our marks.", "The dopant's share past which rock salt is lower than wurtzite, against where it first appears in films: 33% off on 4 values (mark 25%). This missed our marks. It's 49% against 35 to 40% in AlScN, 37% against 58% in ZnMgO, and 19% against 30% in AlCrN.", "Other dopants weren't checked, nor the effects of vacancies or strain.", "VASP's r²SCAN+rVV10 differs by 1% on 7 energies (of 339 meV per formula unit on average).", "In undoped crystals, on 33 energies (of 350 meV per formula unit on average), the differences from the RPA are 3% for r²SCAN+rVV10, 5% for r²SCAN, 9% for PBEsol, 6% for LDA and 4% for HSE06.", "A doped cell's stress-free phases are searched twice, the second time harder. So a lower form may remain.", "Another quasi-random arrangement of the dopants changed 36 energies between phases by 5% on average, and 27 meV per formula unit at most."], "energy_over_the_wurtzite_phase_meV_per_formula_unit": {"layered hexagonal (held flat)": {"r²SCAN+rVV10": 425.3, "r²SCAN": 427.8, "PBEsol": 407.5, "LDA": 425.0, "HSE06": 434.0, "methods_agree_on_the_sign": "yes"}}, "lowest_of_these": {"r²SCAN+rVV10": "wurtzite", "r²SCAN": "wurtzite", "PBEsol": "wurtzite", "LDA": "wurtzite", "HSE06": "wurtzite"}, "changes": {"from": "GaN with In on 8.33% of the cation sites, as a (0001) film at 0% biaxial strain", "the layered hexagonal (held flat) phase's energy over the wurtzite phase's, in meV per formula unit": {"r²SCAN+rVV10": -142.9, "r²SCAN": -130.3, "PBEsol": -134.5, "LDA": -145.0, "HSE06": -132.3, "methods_agree_on_the_sign": "yes"}, "the wurtzite phase's gap, in eV": {"r²SCAN+rVV10": -0.34, "r²SCAN": -0.35, "PBEsol": -0.32, "LDA": -0.32, "HSE06": -0.37, "methods_agree_on_the_sign": "yes"}, "the wurtzite phase's last filled and first empty levels, in eV": {"HSE06": [0.1, -0.26]}}, "phases": {"wurtzite": {"search": "PET-MAD relaxed 17 starts, of which 17 kept this phase, and r²SCAN+rVV10 refined 1.", "r²SCAN+rVV10": {"a_A": 3.303, "c_A": 5.136, "c_over_a": 1.555, "mean_u": 0.3845, "least_and_most_buckling_of_a_column_A": [0.51, 0.63], "volume_per_cation_site_A3": 24.26, "by_element": {"Ga": {"coordination": 4.0, "bond_A": 1.978, "bader_charge_e": 1.65}, "In": {"coordination": 4.0, "bond_A": 2.145, "bader_charge_e": 1.57}, "N": {"coordination": 3.9, "bond_A": 1.986, "bader_charge_e": -1.65}}, "mean_stress_in_the_plane_GPa": 11.5}, "r²SCAN": {"a_A": 3.311, "c_A": 5.149}, "PBEsol": {"a_A": 3.308, "c_A": 5.148}, "LDA": {"a_A": 3.277, "c_A": 5.103}, "gap_eV": {"r²SCAN+rVV10": 1.71, "r²SCAN": 1.7, "PBEsol": 1.28, "LDA": 1.5, "HSE06": 2.56}}, "layered hexagonal (held flat)": {"r²SCAN+rVV10": {"a_A": 3.303, "c_A": 4.816, "c_over_a": 1.458, "mean_u": 0.5, "least_and_most_buckling_of_a_column_A": [0.0, 0.0], "volume_per_cation_site_A3": 22.75, "by_element": {"Ga": {"coordination": 3.3, "bond_A": 1.91, "bader_charge_e": 1.7}, "In": {"coordination": 4.1, "bond_A": 2.121, "bader_charge_e": 1.65}, "N": {"coordination": 3.2, "bond_A": 1.919, "bader_charge_e": -1.7}}, "mean_stress_in_the_plane_GPa": -4.0}, "r²SCAN": {"a_A": 3.311, "c_A": 4.854}, "PBEsol": {"a_A": 3.308, "c_A": 4.837}, "LDA": {"a_A": 3.277, "c_A": 4.788}, "gap_eV": {"r²SCAN+rVV10": 1.78, "r²SCAN": 1.73, "PBEsol": 1.3, "LDA": 1.57, "HSE06": 2.61}, "last_filled_and_first_empty_levels'_shifts_from_the_wurtzite_phase_eV": {"HSE06": [0.28, 0.32]}}}, "r²SCAN+rVV10_structure_of_the_wurtzite_phase": {"cell_A": [[9.909, 0.0, 0.0], [0.0, 11.442, 0.0], [0.0, 0.0, 10.273]], "fractional_positions": {"Ga": "0.9994 0.0013 0.0000; 0.1656 0.2501 0.9997; 0.0007 0.1665 0.2503; 0.1620 0.4156 0.2473; 0.9963 0.9998 0.5003; 0.1627 0.2511 0.5005; 0.9999 0.1669 0.7497; 0.1627 0.4175 0.7534; 0.9989 0.5004 0.0003; 0.1651 0.7499 0.0003; 0.0020 0.6670 0.2504; 0.1626 0.9161 0.2470; 0.9960 0.4989 0.5002; 0.1622 0.7518 0.5003; 0.0004 0.6663 0.7498; 0.1640 0.9166 0.7538; 0.3326 0.0003 0.0013; 0.5005 0.2478 0.0032; 0.3312 0.1694 0.2477; 0.5030 0.4117 0.2485; 0.5041 0.2469 0.4972; 0.3317 0.1642 0.7529; 0.3319 0.5008 0.0051; 0.4979 0.7515 0.9970; 0.3303 0.6724 0.2481; 0.5008 0.9187 0.2472; 0.5030 0.7520 0.5039; 0.3295 0.6703 0.7529; 0.5009 0.9169 0.7534; 0.6680 0.0001 0.0000; 0.8339 0.2492 0.9999; 0.6685 0.1647 0.2499; 0.8354 0.4125 0.2501; 0.6713 0.9984 0.4999; 0.8337 0.2488 0.5000; 0.6682 0.1626 0.7499; 0.8369 0.4161 0.7506; 0.6687 0.4975 0.0005; 0.8369 0.7519 0.9976; 0.8365 0.9191 0.2498; 0.6739 0.4993 0.5011; 0.8350 0.7506 0.5032; 0.6698 0.6689 0.7512; 0.8348 0.9173 0.7505", "In": "0.3326 0.0001 0.4964; 0.5002 0.4151 0.7492; 0.3311 0.5018 0.4917; 0.6672 0.6675 0.2468", "N": "0.0001 0.0027 0.1902; 0.1649 0.2504 0.1897; 0.9990 0.1650 0.4419; 0.1509 0.4114 0.4362; 0.0001 0.0010 0.6920; 0.1668 0.2506 0.6927; 0.9999 0.1668 0.9407; 0.1656 0.4169 0.9449; 0.9979 0.5009 0.1906; 0.1646 0.7502 0.1902; 0.9985 0.6647 0.4423; 0.1516 0.9123 0.4365; 0.9997 0.5000 0.6918; 0.1644 0.7523 0.6920; 0.0005 0.6659 0.9403; 0.1652 0.9166 0.9447; 0.3314 0.0015 0.1945; 0.5008 0.2459 0.1930; 0.3317 0.1805 0.4369; 0.5148 0.4113 0.4405; 0.3316 0.9977 0.7048; 0.5000 0.2351 0.6873; 0.3328 0.1673 0.9441; 0.4988 0.4157 0.9569; 0.3329 0.5008 0.1985; 0.4884 0.7571 0.1852; 0.3333 0.6833 0.4378; 0.5142 0.9123 0.4371; 0.3199 0.5072 0.6992; 0.4995 0.7503 0.6956; 0.3317 0.6671 0.9436; 0.5006 0.9182 0.9435; 0.6686 0.9996 0.1904; 0.8348 0.2475 0.1912; 0.6696 0.1636 0.4408; 0.8343 0.4142 0.4410; 0.6682 0.9974 0.6917; 0.8330 0.2494 0.6916; 0.6670 0.1664 0.9414; 0.8344 0.4152 0.9412; 0.6694 0.4873 0.1890; 0.8469 0.7573 0.1870; 0.6682 0.6661 0.4548; 0.8341 0.9153 0.4413; 0.6801 0.5055 0.6909; 0.8359 0.7520 0.6941; 0.6674 0.6666 0.9446; 0.8339 0.9180 0.9408"}}, "run_times": ["one phase's search with PET-MAD, and its r²SCAN+rVV10 relaxations in our DFT code (96 atoms): 169 s on 4 vCPUs (AMD EPYC).", "one phase's search with PET-MAD, and its r²SCAN+rVV10 relaxations in our DFT code (96 atoms): 137 s on 8 vCPUs (AMD EPYC).", "one phase's r²SCAN+rVV10 relaxations in our DFT code as a clamped film, with starts and steps from PET-MAD (96 atoms): 91 s on 8 vCPUs (Intel Xeon).", "one route's r²SCAN+rVV10 relaxations and elastic bands in our DFT code, with starts and steps from PET-MAD (96 atoms): 513 s on 8 vCPUs (AMD EPYC 9755).", "r²SCAN+rVV10 single points in our DFT code, with a search for lower electronic states and Bader charges (96 atoms): 461 s on 8 vCPUs (AMD EPYC 9755).", "the phases, bands and saddle relaxed again in r²SCAN, in our DFT code, with steps from PET-MAD (96 atoms): 739 s on 8 vCPUs (AMD EPYC 9755).", "r²SCAN single points in our DFT code, with a search for lower electronic states (96 atoms): 130 s on 8 vCPUs (AMD EPYC 9755).", "the phases, bands and saddle relaxed again in PBEsol, in our DFT code, with steps from PET-MAD (96 atoms): 498 s on 8 vCPUs (AMD EPYC 9755).", "PBEsol single points in our DFT code, with a search for lower electronic states (96 atoms): 82 s on 8 vCPUs (AMD EPYC 9755).", "the phases, bands and saddle relaxed again in LDA, in our DFT code, with steps from PET-MAD (96 atoms): 320 s on 8 vCPUs (AMD EPYC 9755).", "LDA single points in our DFT code, with a search for lower electronic states (96 atoms): 84 s on 8 vCPUs (AMD EPYC 9755).", "HSE06 single points in our DFT code, with a search for lower electronic states (96 atoms): 29 s on one H100."]}